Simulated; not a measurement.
{"formula": "Cu2CdGeSe2S2", "space_group": "C2", "property": "surface energy and band edges", "of": {"face": "(1 0 0)", "termination": "half a plane of Cu, with SeS at 1.25 Å beneath it as cut"}, "method": {"name": "r²SCAN on a slab, with HSE06 for the band edges that are marked so", "program": "dft", "known_error": "In our tests on ten faces, ionisation energies were on average 0.4 eV off in HSE06 and 0.8 in r²SCAN, and up to 1.1 and 1.7 too low (MgO), and seven faces' affinities 0.3 and 0.4 eV off on average, and up to 0.9 and 1.2; the surface energy is untested."}, "notes": ["The cut leaves half of one plane on each side, and a face that ends in a whole plane can have very different values.", "The cut breaks 6.3 Cu–S (2.27 Å) and 6.3 Cu–Se (2.44 Å) bonds per nm², for the two new faces together.", "The slab is bare and stoichiometric. A learned potential (PET-OMat) chose its cut and starting positions, from which r²SCAN relaxed it, with its middle held. A reconstruction may have been missed.", "The remaining notes are on the crystal's structure and ground state.", "r²SCAN puts Cu's and Ag's filled d levels too high, so such a compound's gap is typically 0.6 to 1.1 eV too narrow, and can close."], "caution": "Some of these results are doubtful; see the notes after them.", "structure": {"cell": {"a": 12.092, "b": 5.626, "c": 5.64, "beta": 117.02}, "sites": [["Cu", "4c", 0.2505, 0, 0.2798], ["Cd", "2a", 0, 0.4955, 0], ["Ge", "2b", 0, 0.015, 0.5], ["Se", "4c", 0.1381, 0.7775, 0.8663], ["S", "4c", 0.1313, 0.2344, 0.4021]], "relaxed_in": "r²SCAN", "starting_structure": "a calculated one from the Open Quantum Materials Database", "slab": {"atoms": 32, "thickness_A": 21.5, "surface_cell": {"a": 5.63, "b": 5.64, "gamma": 90.0}}}, "values": {"surface_energy_J_per_m2": 0.34, "ionisation_energy_eV": 4.88, "electron_affinity_eV": 4.43, "ionisation_energy_hse06_eV": 5.37, "electron_affinity_hse06_eV": 4.16, "gap_at_face_eV": 0.44, "tensile_surface_stress_averaged_over_directions_N_per_m": 0.0, "outer_atoms_move_out_from_slab_middle_A": {"Cu": -1.09}}, "ground_state": {"method": "r²SCAN", "program": "dft", "energy_above_hull_meV_per_atom": 12, "magnetic_order": "none"}, "notes_on_the_results": {"notes": ["Relaxing moves Cu atoms by up to 1.1 Å, so the values are of a face that has rearranged, and may no longer end as it was cut."]}, "run_times": {"this_property": ["The learned potential PET-OMat, first guess at the structure, which DFT may not use (8 atoms): 8 s on 4 vCPUs (Intel Xeon).", "The learned potential PET-OMat, screening and relaxations of candidate slabs, 4 runs (at most 128 atoms): from 52 s (1 face) to 6.2 min (15 faces) on 16 vCPUs, summing to 9.7 min.", "r²SCAN relaxation in a fixed cell, 8 runs (cell with vacuum): from 40 s (24 atoms, 16 k-points, 5 steps) to 3.7 min (64 atoms, 12 k-points, 6 steps) on 16 vCPUs (AMD EPYC), summing to 17 min.", "r²SCAN single point, 21 runs: from 20 s (16 atoms, 105 k-points) to 5.2 min (64 atoms, 54 k-points, cell with vacuum) on 16 vCPUs (AMD EPYC), summing to 33 min.", "r²SCAN single point, 4 runs: from 23 s (8 atoms, 175 k-points) to 34 s (8 atoms, 180 k-points) on 4 vCPUs (AMD EPYC), summing to 2.0 min.", "r²SCAN single point with band energies, 4 runs (cell with vacuum): from 73 s (32 atoms, 25 k-points, bands at 28 k-points) to 4.0 min (72 atoms, 10 k-points, bands at 18 k-points) on 16 vCPUs (AMD EPYC), summing to 12 min.", "r²SCAN single point with band energies (8 atoms, 5×5×5 k-mesh, bands at 1 k-point): 14 s on 4 vCPUs (AMD EPYC).", "HSE06 single point with band energies (8 atoms, 5×5×5 k-mesh, bands at 2 k-points): 43 s on 16 vCPUs (Intel Xeon 6975P-C).", "HSE06 single point, 2 runs (cell with vacuum): 5.0 min (24 atoms, 9 k-points) and 2.3 h (48 atoms, 6 k-points) on 16 vCPUs (AMD EPYC).", "HSE06 single point, 2 runs (48 atoms, 6 k-points, cell with vacuum): 31 to 36 min each on 32 vCPUs (AMD EPYC).", "Together these used 93 vCPU-hours.", "These runs were for 6 cuts of its faces together."]}}